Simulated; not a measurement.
{"property": "core-level binding energies and their shifts (XPS)", "surface": "Si(100)-(2×1), with one Cl on each dimer atom", "species": "AlMe2Cl (chlorodimethylaluminium), after a reaction on the surface. It is split into CH3AlCl2 (with Cl from the slab, with no bond to the surface) and CH3 (bonded to the surface's Si). Within the adsorbate 1 Al–C bond opened. Within the slab 1 Si–Cl bond opened.", "structure_from": "r²SCAN+rVV10 in our DFT code relaxed it, after a search with a learned potential. That search was for the whole adsorbate and met this product on the way, so other products may lie lower, and the barrier to it wasn't calculated. In that functional it lies at -1.24 eV from the clean slab and the free adsorbate.", "series": ["Core levels of the products of the adsorption of the methylaluminium chlorides on Si(100)-(2×1), with one Cl on each dimer atom, changing the number of Cl", "Core levels of the products of the adsorption of compounds of Al on Si(100)-(2×1), with one Cl on each dimer atom, changing the ligands", "Core levels of the products of the adsorption of AlMe2Cl on the Cl-ended (100) faces of Si and Ge, changing the share of Ge", "Core levels of the products of the adsorption of AlMe2Cl on Si(100), changing how the surface is ended"], "slab": "The slab was cut from the bulk crystal, with 7 atomic layers and an H-capped back. The lowest 2 layers and their H are held. Here its cell has 56 Si, 22 H, 9 Cl, Al and 2 C in all, on 1.18 nm², which makes 0.85 of the added species per nm².", "definition": "A binding energy is the energy that takes one electron out of that atom's core shell, with the other electrons relaxed and the nuclei held, as in the main line of an X-ray photoelectron spectrum (XPS). It counts from the clean face's vacuum level, with the substrate's own lines held where they are on the clean face, as spectra are aligned in practice. A measured spectrum counts from the sample's Fermi level, and so lies several eV lower, so it's the distances between the lines here, the substrate's included, that compare with one. A shift is this line less the other, so that a positive one is a higher binding energy. Its initial-state part is the change in the depth of the shell's Kohn–Sham level without a hole, and its final-state part is the rest, which is negative where the hole is better screened. Satellites, multiplets and vibrations are left out.", "method": "Plane-wave PAW DFT in VASP 6.6.1, in r²SCAN, HSE06 and PBEsol, all on that one structure, with a cutoff of 450 eV, real-space projectors, Gaussian smearing of 0.05 eV, a shifted 2×2 mesh, and the Coulomb kernel cut off across the vacuum. The PAW files are Si_GW, H, Cl_GW, Al_GW and C. Each energy is the difference of two self-consistent total energies, with and without the hole (ΔSCF). The hole is spherical and has no spin, and the rest of the core is frozen. The runs have no spin. The electron leaves the slab. Our own classical correction turns the thin slab, with a hole in every cell, into a thick solid with one hole. It treats the hole as a charge in a layered dielectric (after Komsa and Pasquarello, Phys. Rev. Lett. 110, 095505, 2013), whose permittivity is the slab's own answer to a field in r²SCAN. With a hole the bands' fillings are held, with few or no empty bands, so VASP's warnings of too few bands and of their order are expected. The energy is minimised until a step gains under 3 meV, or for at most 16 steps (twice, if those still gain over 30), in PBEsol from the ground state's orbitals, and then in each other functional from the last one's. That aims at the state which grows out of the ground state, though where the hole pulls an empty level down, electrons can drift into it. HSE06 took one point of that mesh, plus r²SCAN's change from there to the whole mesh. Charges are Bader's, from critic2, and count the hole's own. They're only a rough guide to a shift, since a hole makes its atom's basin swell, and the border between two atoms of one element moves easily. So a species' gain of Bader electrons overstates what the hole draws from the slab, most of all where its atom is bonded to the surface. A bond here is a distance within about 0.4 Å of the sum of two covalent radii. For H that is 0.3 Å, so a line's fragment may be named without an H that bridges to the surface.", "scale": "The calculation gives only differences, so each functional is made to match one measured line of each element, which no shift depends on: Al 2p3/2 at 72.7 eV from the Fermi level in aluminium (as given by Preobrajenski et al., 2021), with HSE06 made to match r²SCAN on AlCl3 gas instead; C 1s at 290.84 eV in CH4 gas (as given by Wang and Chong, 2025); Cl 2p3/2 at 207.39 eV in HCl gas (as given by Beach, 1985); Si 2p3/2 at 107.1 eV in SiH4 gas (our estimate from the 107.3 eV that Ozaki et al., 2016 give for Si 2p, which we take for the doublet's centre). ", "known_errors": "Our lab check was on bare and ended faces of Si, Ge, diamond and SiC, small organic molecules on Si and Ge, and bare III–V faces. r²SCAN missed 31 measured shifts between two lines of one element in one sample by 0.12 eV on average, or 25% of their mean size (HSE06 by 0.12 eV and PBEsol by 0.14 eV), and by 0.6 at most, and had the right sign in 24 of the 25 of 0.2 eV or more. It missed 6 distances between lines of unlike elements by 0.17 eV on average, or 0.06% (HSE06 by 0.16 eV and PBEsol by 0.24 eV), and by 0.3 at most. In a change of those from one species or surface to another it missed by 0.23 eV, or 25% of the changes' mean size. That met our own marks. It had no case like this one, with such a species on this sort of substrate, so these values' errors may be larger. The scale of Al is set in a metallic crystal, and carries over to other materials less well. On such scales r²SCAN's binding energies of gases were off from measurements by -0.1 to +0.1 eV for Sn, -1.2 to -0.3 eV for Ti, -1.1 to -0.3 eV for Cr, +0.3 to +0.4 eV for Fe and +0.2 to +0.9 eV for Co (at most 0.3%), and no other element was tested. A distance between such a line and another element's has that error too, and shifts between like compounds should be surer. On the molecules by which we chose the PAW files, r²SCAN's shifts differed on average from those of all-electron PySCF, whose whole core relaxes, by 0.15 eV for Al (6%; 6 molecules; 0.09 eV in the final-state part alone), 0.05 eV for C (1%; 10 molecules; 0.03 eV in the final-state part alone), 0.09 eV for Cl (3%; 7 molecules; 0.03 eV in the final-state part alone) and 0.18 eV for Si (7%; 6 molecules; 0.11 eV in the final-state part alone). In tests on a few insulators and semiconductors, a line moved by 0.03 eV on average and 0.16 at most with the holes twice as far apart, at the same coverage (21 holes, in PBEsol); by 0.03 eV on average and 0.10 at most with a thicker slab (9 holes, in PBEsol); by 0.01 eV on average and 0.08 at most with a finer k-mesh (15 holes, in PBEsol); by 0.03 eV on average and 0.13 at most with a cutoff of 600 eV and exact projectors (9 holes, in r²SCAN). No shift of a surface species from a free molecule was checked against measurements, and such a one also has the error of the face's vacuum level. The lines are for this coverage, and include the field of the species in the other cells. In three PBEsol tests outside metals, a quarter of the coverage moved a line by 0.14 to 0.37 eV, or 14 to 27% of the species' change to the vacuum level. A line also depends on its structure: bonds 0.02 Å shorter moved one molecule's Hf 4f by 0.22 eV.", "substrate": {"about": "Its own lines are of a hole on one atom near the clean slab's middle, which is only 6 Å under its outermost atoms, moved by their initial-state shifts to the mean of that element's atoms there.", "binding_energy_eV": {"Si 2p3/2": {"r²SCAN": 104.93, "HSE06": 105.07, "PBEsol": 105.01}}, "standard_deviation_of_those_atoms'_levels_in_r²SCAN_eV": {"Si": 0.14}, "electronic_permittivity_in_the_slab's_middle_in_r²SCAN": 11.2, "change_of_the_vacuum_level_from_the_clean_face's_in_r²SCAN_eV": 0.05}, "lines": [{"line": "Al 2p3/2", "atom": "Al1", "which_is": "Al in CH3AlCl, bonded to C and Cl, and to Cl of the surface", "atoms_like_it_with_itself": 1, "bond_lengths_ang": {"C": [1.93], "Cl": [2.09], "surface Cl": [2.1]}, "height_over_the_clean_face's_outermost_heavy_atom_ang": 2.7, "binding_energy_eV": {"r²SCAN": 80.3, "HSE06": 80.32, "PBEsol": 80.08}, "shifts": [{"from": "free AlMe2Cl's Al bonded to 2 C and Cl", "eV": {"r²SCAN": -0.16, "HSE06": -0.12, "PBEsol": -0.29}, "initial-state_part_in_r²SCAN_eV": 1.11, "final-state_part_in_r²SCAN_eV": -1.27}], "in_r²SCAN": {"bader_charge_without_and_with_the_hole_e": [2.31, 2.36], "species'_gain_of_bader_electrons_with_the_hole": 0.36, "correction_for_the_hole's_images_already_included_eV": 3.42}}, {"line": "C 1s", "atom": "C2", "which_is": "C in CH3, bonded to 3 H, and to Si of the surface", "atoms_like_it_with_itself": 1, "bond_lengths_ang": {"H": [1.09, 1.09, 1.09], "surface Si": [1.89]}, "height_over_the_clean_face's_outermost_heavy_atom_ang": -0.1, "binding_energy_eV": {"r²SCAN": 289.44, "HSE06": 289.5, "PBEsol": 289.4}, "shifts": [{"from": "free AlMe2Cl's C bonded to 3 H and Al", "eV": {"r²SCAN": -0.46, "HSE06": -0.44, "PBEsol": -0.6}, "initial-state_part_in_r²SCAN_eV": 1.63, "final-state_part_in_r²SCAN_eV": -2.09}], "in_r²SCAN": {"bader_charge_without_and_with_the_hole_e": [-0.82, -1.5], "species'_gain_of_bader_electrons_with_the_hole": 0.3, "correction_for_the_hole's_images_already_included_eV": 2.88}}, {"line": "Cl 2p3/2", "atom": "Cl3", "which_is": "Cl in CH3AlCl, bonded to Al", "atoms_like_it_with_itself": 1, "bond_lengths_ang": {"Al": [2.09]}, "height_over_the_clean_face's_outermost_heavy_atom_ang": 3.3, "binding_energy_eV": {"r²SCAN": 204.71, "HSE06": 204.72, "PBEsol": 204.68}, "shifts": [{"from": "free AlMe2Cl's Cl bonded to Al", "eV": {"r²SCAN": -0.64, "HSE06": -0.61, "PBEsol": -0.69}, "initial-state_part_in_r²SCAN_eV": 0.46, "final-state_part_in_r²SCAN_eV": -1.1}], "in_r²SCAN": {"bader_charge_without_and_with_the_hole_e": [-0.81, 0.03], "species'_gain_of_bader_electrons_with_the_hole": 0.16, "correction_for_the_hole's_images_already_included_eV": 3.52}}, {"line": "C 1s", "atom": "C4", "which_is": "C in CH3AlCl, bonded to 3 H and Al", "atoms_like_it_with_itself": 1, "bond_lengths_ang": {"H": [1.09, 1.09, 1.09], "Al": [1.93]}, "height_over_the_clean_face's_outermost_heavy_atom_ang": 2.7, "binding_energy_eV": {"r²SCAN": 289.04, "HSE06": 289.11, "PBEsol": 289.1}, "shifts": [{"from": "free AlMe2Cl's C bonded to 3 H and Al", "eV": {"r²SCAN": -0.86, "HSE06": -0.83, "PBEsol": -0.9}, "initial-state_part_in_r²SCAN_eV": 0.38, "final-state_part_in_r²SCAN_eV": -1.24}], "in_r²SCAN": {"bader_charge_without_and_with_the_hole_e": [-0.74, -1.4], "species'_gain_of_bader_electrons_with_the_hole": 0.15, "correction_for_the_hole's_images_already_included_eV": 3.42}}, {"line": "Si 2p3/2", "atom": "Si5", "which_is": "surface Si bonded to 3 Si, and to C of the species", "atoms_like_it_with_itself": 1, "bond_lengths_ang": {"Si": [2.36, 2.36, 2.41], "species C": [1.89]}, "height_over_the_clean_face's_outermost_heavy_atom_ang": -1.9, "binding_energy_eV": {"r²SCAN": 105.15, "HSE06": 105.28, "PBEsol": 105.19}, "shifts": [{"from": "the substrate's own line", "eV": {"r²SCAN": 0.22, "HSE06": 0.21, "PBEsol": 0.18}, "initial-state_part_in_r²SCAN_eV": 0.01, "final-state_part_in_r²SCAN_eV": 0.21}], "in_r²SCAN": {"bader_charge_without_and_with_the_hole_e": [0.91, -0.65], "correction_for_the_hole's_images_already_included_eV": 2.62}}, {"line": "Cl 2p3/2", "atom": "Cl6", "which_is": "surface Cl bonded to Al of the species", "atoms_like_it_with_itself": 1, "bond_lengths_ang": {"species Al": [2.1]}, "height_over_the_clean_face's_outermost_heavy_atom_ang": 2.5, "binding_energy_eV": {"r²SCAN": 204.59, "HSE06": 204.59, "PBEsol": 204.56}, "in_r²SCAN": {"bader_charge_without_and_with_the_hole_e": [-0.81, 0.02], "correction_for_the_hole's_images_already_included_eV": 3.4}}], "agreement_of_the_functionals": {"shifts_whose_sign_they_agree_on": 5, "shifts_whose_sign_they_disagree_on": 0, "their_mean_span": "0.10 eV, or 22% of the shifts' mean size"}, "clean_face's_top_atoms'_binding_energies_in_r²SCAN_eV": ["Cl bonded to Si, 0.0 Å deep: 204.56", "Si bonded to Cl and 3 Si, 1.9 Å deep: 105.80", "Si bonded to 4 Si, 3.2 Å deep: 104.85"], "structure": {"about": "In Å, with z along the outward normal. The atoms with lines are numbered, and the rest of the species and the slab's nearest atoms follow.", "cell_ang": [[10.872, 0.0, 0.0], [0.0, 10.872, 0.0], [0.0, 0.0, 25.0]], "atoms": ["Al1 0.00 0.00 0.00", "C2 0.45 -0.59 -2.84", "Cl3 1.65 -1.16 0.56", "C4 -1.79 -0.70 -0.04", "Si5 0.87 -1.01 -4.63", "Cl6 0.36 2.06 -0.22", "H -2.36 -0.33 0.81", "H -1.80 -1.79 0.00", "H -2.32 -0.39 -0.94", "H -0.31 0.19 -2.82", "H 0.09 -1.49 -2.35", "H 1.37 -0.24 -2.36", "Si -0.90 -1.93 -5.89", "Si 1.79 0.76 -5.89", "Si 2.57 -2.72 -4.68", "Cl -2.34 2.21 -2.75", "Cl 3.07 2.17 -2.75", "Cl -2.32 -3.21 -2.75", "Cl 5.80 -0.50 -2.74", "Cl 3.06 -3.20 -2.73", "Si 0.37 -3.23 -7.37", "Si 3.09 -0.52 -7.37"]}, "run_times": ["the ground state of a slab in VASP, in PBEsol and then r²SCAN, with its answer to a field (90 atoms): 469 s on 16 vCPUs (AMD EPYC).", "the ground state of a slab in VASP, in PBEsol and then r²SCAN and then HSE06 (90 atoms): 438 s on 16 vCPUs (AMD EPYC).", "a core hole of a slab in VASP, in PBEsol and then r²SCAN, 6 runs (90 atoms): 201 to 391 s each on 16 vCPUs (AMD EPYC, Intel Xeon).", "a core hole of a slab in VASP, in PBEsol and then r²SCAN and then HSE06, 6 runs (90 atoms): 333 to 557 s each on 16 vCPUs (AMD EPYC, Intel Xeon)."]}